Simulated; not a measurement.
{"formula": "BaNiPtIn2", "space_group": "P4/nmm", "property": "electric field gradients and quadrupole couplings", "method": {"name": "r²SCAN", "program": "our DFT code", "known_error": "These runs use's own PAW data, which differ from the ground state's."}, "notes": ["The gradients are for atoms at rest. Vzz is the tensor's principal value of largest size. A coupling is the size of eQVzz/h, for the isotope's tabulated quadrupole moment Q (Stone, IAEA, INDC(NDS)-0833, 2021). A site's number counts its element's sites in the structure's order.", "Spin–orbit coupling is left out, which can move the gradients at and beside Pt and In. In our tests it moved some heavy elements' by next to nothing, and Bi's in Bi₂Se₃ by over half.", "We haven't compared a gradient at Pt with measurement, so the known error doesn't cover it."], "caution": "Some of these results are doubtful; see the notes after them.", "values": {"sites": {"Ba": {"Vzz_1e21_V_per_m2": 2.43, "asymmetry": 0.0, "isotope": "137Ba", "quadrupole_coupling_size_MHz": 13.8, "highest_NQR_line_MHz": 6.92}, "Ni": {"Vzz_1e21_V_per_m2": 1.78, "asymmetry": 0.0, "isotope": "61Ni", "quadrupole_coupling_size_MHz": 6.98, "highest_NQR_line_MHz": 3.49}, "Pt": {"Vzz_1e21_V_per_m2": -9.93, "asymmetry": 0.0, "Vzz_axis": "along c (towards a neighbouring In)"}, "In1": {"Vzz_1e21_V_per_m2": null}, "In2": {"Vzz_1e21_V_per_m2": -1.32, "asymmetry": 0.0, "isotope": "115In", "quadrupole_coupling_size_MHz": 24.6, "highest_NQR_line_MHz": 4.1}}}, "structure": {"origin_choice": 2, "cell": {"a": 4.675, "c": 10.732}, "sites": [["Ba", "2c", 0.25, 0.25, 0.2354], ["Ni", "2a", 0.75, 0.25, 0], ["Pt", "2c", 0.25, 0.25, 0.6369], ["In", "2b", 0.75, 0.25, 0.5], ["In", "2c", 0.25, 0.25, 0.8966]], "relaxed_in": "r²SCAN", "starting_structure": "a calculated one from the Open Quantum Materials Database"}, "ground_state": {"method": "r²SCAN", "program": "our DFT code", "energy_above_hull_meV_per_atom": 99, "magnetic_order": "none"}, "notes_on_the_results": {"notes": ["In 10²¹ V/m², Vzz comes out as −0.4 (asymmetry 0.00) at In1. That isn't given as a value, since it changes much with the k-points.", "By Löwdin's projections in our DFT code, Pt's d orbitals hold 9.14 electrons, and dxy + dx²−y² − (dxz + dyz)/2 − dz² is 0.00, with z along the axis of Vzz. These counts move charge from anions to cations, so they compare only between sites with like neighbours, and to about 0.03 electron. A positive imbalance makes Vzz more positive, but uneven p orbitals, which aren't counted, often outweigh it.", "The gradient at Pt is what is left of large parts that cancel.", "The gradient at Ni is less sure than the known error says. In our repeats of gradients over 0.3 × 10²¹ V/m² that passed our other checks, our DFT code's and VASP's sizes differed by over a quarter at 17 of 48 sites of Ni, against 4% of the sites of most other elements.", "At Ba, Ni and In2, a coarser mesh of k-points may change the gradient by up to a quarter, or by 0.04 × 10²¹ V/m² where it is small."]}, "run_times": {"this_property": ["Our DFT code, r²SCAN single point with electric field gradients (10 atoms, 1,620 k-points): 2.5 min on 4 vCPUs (Intel Xeon).", "Our DFT code, r²SCAN single point with electric field gradients on a coarser k-mesh as a check (10 atoms, 784 k-points): 44 s on 4 vCPUs (Intel Xeon).", "Our DFT code, r²SCAN single point (10 atoms, 384 k-points): 40 s on 4 vCPUs (AMD EPYC).", "Together these used 16 vCPU-minutes."]}}